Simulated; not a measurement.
{"what": "the Al 2p and O 1s XPS lines at a defect", "defect": "a vacancy of O", "place": "2.1 Å into the amorphous Al₂O₃ from interface 2, amorphous In₃GaZn₂O₈ over amorphous Al₂O₃", "stack": "amorphous Al₂O₃ on amorphous In₃GaZn₂O₈", "series": ["XPS lines: the O vacancy in a stack of amorphous Al₂O₃ on amorphous In₃GaZn₂O₈, by its depth at interface 2, amorphous In₃GaZn₂O₈ over amorphous Al₂O₃"], "model": "The clean cell has 270 atoms and is 11.0 × 11.0 Å in the plane. It repeats 15 Å of amorphous In₃GaZn₂O₈ and 12 Å of amorphous Al₂O₃, with no vacuum. The periodic stack has 15 Å of amorphous In₃GaZn₂O₈ and 12 Å of amorphous Al₂O₃, with two abrupt interfaces and no hydrogen. Both glasses were melted and quenched together, with walls to keep their cations from mixing, on the learned potential NEP89, and then annealed on the learned potential PET-MAD, while a restraint kept the layers from polarising along the normal. This one was chosen from 8 that r²SCAN relaxed, by their energies, gaps, built-in fields and odd coordinations. It was quenched as InGaZnO₄, and In then replaced half of the Ga, evenly in depth and on the sites with more neighbours. r²SCAN aged it by keeping whichever of 882 local disturbances lowered it, and relaxed its atoms and its period at a fixed area. The glass rearranged on that replacement, with atoms moving by up to 2.1 Å, so a site may have other neighbours than in the InGaZnO₄ stack. It is one model of many possible local structures.", "method": "XPS binding energies by ΔSCF in VASP 6.6.1, with plane waves to 420 eV and PAW potentials, in the screened hybrid HSE06, the meta-GGA r²SCAN and the GGA PBEsol, each self-consistent. A binding energy is the total energy with one core electron taken from one atom, less the ground state's, with the atoms held. The valence electrons relax about the hole. The hole is spherical and has no spin, and the other core electrons are frozen, so there are no multiplets, spin–orbit splittings, satellites or widths. The structures were relaxed beforehand in our DFT code's HSE06. The runs have the one k-point (¼, ¼, ¼). The electron leaves the cell, and the hole's periodic images are removed by this study's own solution of Komsa and Pasquarello's model, with the layers' calculated optical permittivities. That leaves a lone hole at its nearest interface, with the thick layer on each side going on for ever, and with any layer of under 8.5 Å between them as it is. No layer has free carriers. The defect has the lowest form that a search found near its site, from starts that were built by rule or proposed by learned potentials. It's named as it was built, and its bonds show what it became. Only a few of the added and near atoms have a hole. Most near ones were picked for a bond to an added atom or for the largest change of their potential in our DFT code, so they aren't typical. Each charge has the spin that a search for lower electronic states found in our DFT code, and keeps it with the hole. Of the charges that stayed at the defect, those given are up to three that HSE06 has lowest as the Fermi level crosses the upper half of the gap of amorphous In₃GaZn₂O₈, with the one at its top, and the neutral one of a bare O vacancy. None under −4 was tried, and those over +4 only for some impurities and added protons. The defect's own images are removed by that model too, with static permittivities, and its cell is lined up with the clean stack at the far atoms. The PAW files are Al_GW, Ga_d, In_d, O and Zn. VASP's warning from BRMIX comes once, as a charged cell's run starts from neutral atoms' densities, and is harmless there. Where mixing didn't settle, a run went on by direct minimisation, and any error from FEXCP is that first try's.", "known_errors": "Against measurements, this study's HSE06 values (r²SCAN's at metals) were off on average by 0.32 eV (28.4%) in 55 shifts of atoms at interfaces or defects (with the right sign in 50 of the 51 of 0.3 eV or more), 0.33 eV (12.1%) in 16 shifts between layers (with the right sign in 16 of the 16 of 0.3 eV or more) and 0.42 eV (42% of a typical shift of 1 eV) in 38 lines counted from another element's or from a metal's Fermi level. Our marks are 25% with nine right signs in ten for each of the first two groups, and 0.5 eV for the third. By those, the first misses. Without GeO₂'s values, whose miss led us to change Ge's PAW file, the first group was 0.29 eV (26.6%) off, and the first misses. 49 more measured values have no calculated one. A measured peak's assignment to a bonding is itself often inferred, and some were measured on another shell, as Ga's and Ge's 3d. Of the shifts in the first two groups, O's 12 were 0.50 eV (32.1%) off. As a test of the frozen core, HSE06's shifts between gas molecules were set against all-electron ΔSCF in PySCF: Al 2p was, on average over 2 shifts, 0.15 eV (12%) off; O 1s was, on average over 15 shifts, 0.02 eV (1%) off. In r²SCAN, a cell of twice the area moved six shifts in three clean stacks by up to 0.04 eV (4% of a shift of 1 eV), and a 4 × 4 mesh of k-points by up to 0.01. A shift between two layers includes this model's interface dipole. Its error can only be judged from the band offsets, which have the functional's own error too. Over this study's defects the size checks average 0.02, 0.03 and 0.07 eV at charges 0, ±1 and ±2 (about 9, 3 and 6% of the initial-state changes), though far-reaching forms have none. At ±3 and ±4, where few have one, the correction for the defect's images averages 0.4 eV (25%). No higher charge has one, so those are the least sure. ", "notes": ["With the defect in charge +2, Al160 lies 1.5 Å from its own site in the clean stack; 18 bonds beyond the defect's own atoms have formed or broken, so the changes include a rearrangement of the stack."], "conventions": "A shift is positive where the binding energy is higher, and counts from a layer's mean line in the clean stack: Al 2p and O 1s from that of the amorphous Al₂O₃ and O 1s from that of the amorphous In₃GaZn₂O₈. A mean line is that of the layer's regular inner atoms, with their mean initial state and the mean screening of up to three of them. A shift's initial-state part is that of the core's Kohn–Sham level in the ground state, and its final-state part is the rest, which comes from how the hole is screened. Where both layers have an element, each atom's shift counts from the layer in which it lies. No shift between the two layers is given, since this model's interface dipole is probably far from a real stack's. Each binding energy is calculated as a difference from the same line in a gas, and put on an absolute scale by the measured Al 2p at 79.33 eV in Al(C₅H₇O₂)₃ (as given in Schaaf, Lawrence Berkeley Laboratory preprint LBL-4176, 1975, on an old scale that is probably about 0.2 eV low) and O 1s at 539.9 eV in H₂O (as given in Huang, J. Chem. Theory Comput., 20, 7990, 2024). A shift uses no measured value. The valence edge of amorphous In₃GaZn₂O₈ is its bulk's, at the layer's middle in the clean stack, in each functional's own bands, and a crystal's includes spin–orbit coupling. Its distance from this cell's last filled level is our DFT code's, with r²SCAN's for PBEsol. A measurement from the Fermi level is higher by that level's height over the edge. An IAO charge is an atom's charge in our DFT code's intrinsic atomic orbitals, in HSE06, without the hole. Atoms keep their numbers in the clean stack. A depth counts from the plane that divides two layers, which an interface's own atoms can lie on either side of. Interface 1 is amorphous In₃GaZn₂O₈ under amorphous Al₂O₃. Interface 2 is amorphous In₃GaZn₂O₈ over amorphous Al₂O₃. Added atoms follow the last. A change is an atom's binding energy with the defect, less its own in the clean stack. Places in Å count from the defect's centre, with z across the layers. In the model of the images the defect is three Gaussian charges of either sign, at that centre and 4 Å above and below it, which add up to its own and are fitted to the far atoms' levels. A size check is what a cell of twice the area, relaxed again, would add to a line's initial-state part, going by the potential at that atom in our DFT code's HSE06. The values don't include it.", "mean_lines_of_the_clean_stack": [{"line": "O 1s", "layer": "amorphous In₃GaZn₂O₈", "inner_atoms": 47, "of_which_a_hole_counts_in_the_mean": 3, "shift_eV": "the zero", "O 1s binding energy from the valence edge of amorphous In₃GaZn₂O₈, eV": {"HSE06": 527.79, "r²SCAN": 528.61, "PBEsol": 528.94}, "standard_deviation_of_their_initial_state_shifts_in_PBEsol_eV": 0.36, "slope_of_the_layer's_initial_state_shifts_along_z_in_PBEsol_eV_per_nm": 0.07, "part of the line that is screening by the other layers, in the continuum model, eV": 0.03}, {"line": "Al 2p", "layer": "amorphous Al₂O₃", "inner_atoms": 25, "of_which_a_hole_counts_in_the_mean": 3, "shift_eV": "the zero", "Al 2p binding energy on a scale that puts the mean O 1s line of the amorphous Al₂O₃ at 531 eV, eV": {"HSE06": 74.49, "r²SCAN": 74.42, "PBEsol": 74.34}, "standard_deviation_of_their_initial_state_shifts_in_PBEsol_eV": 0.36, "slope_of_the_layer's_initial_state_shifts_along_z_in_PBEsol_eV_per_nm": 0.36, "part of the line that is screening by the other layers, in the continuum model, eV": -0.06}, {"line": "O 1s", "layer": "amorphous Al₂O₃", "inner_atoms": 37, "of_which_a_hole_counts_in_the_mean": 3, "shift_eV": "the zero", "standard_deviation_of_their_initial_state_shifts_in_PBEsol_eV": 0.4, "slope_of_the_layer's_initial_state_shifts_along_z_in_PBEsol_eV_per_nm": 0.36, "part of the line that is screening by the other layers, in the continuum model, eV": -0.06}], "the_same_atoms_in_the_clean_stack": [{"atom": "Al166", "place": "2.0 Å into the amorphous Al₂O₃ from interface 2", "bonds_angstrom": {"O73": 1.706, "O139": 1.745, "O209": 1.749, "O208": 1.825}, "iao_charge": 1.33, "Al 2p shift, eV": {"HSE06": -0.7, "r²SCAN": -0.7, "PBEsol": -0.64}, "parts_of_PBEsol's_shift_eV": {"initial_state": -0.64, "final_state": 0.0}}, {"atom": "Al160", "place": "2.0 Å into the amorphous Al₂O₃ from interface 2", "bonds_angstrom": {"O73": 1.693, "O89": 1.769, "O194": 1.786, "O244": 1.787}, "iao_charge": 1.33, "Al 2p shift, eV": {"HSE06": -0.41, "r²SCAN": -0.42, "PBEsol": -0.38}, "parts_of_PBEsol's_shift_eV": {"initial_state": -0.37, "final_state": -0.01}}, {"atom": "O123", "place": "3.4 Å into the amorphous Al₂O₃ from interface 2", "bonds_angstrom": {"Al175": 1.763, "Al162": 1.878, "Al142": 1.905}, "bond_angles_degrees": [99, 110, 111], "iao_charge": -0.89, "O 1s shift, eV": {"HSE06": -0.58, "r²SCAN": -0.57, "PBEsol": -0.56}, "parts_of_PBEsol's_shift_eV": {"initial_state": -0.41, "final_state": -0.15}}], "with_the_defect": [{"charge": "+2", "net_spin_moment_mu_B": 0, "Fermi levels at which our DFT code's HSE06 has it lowest of the charges that stayed at the defect, in eV over the valence edge of amorphous In₃GaZn₂O₈ where that layer comes nearest, in a gap of 2.26 eV": [0.0, 2.26], "place": "2.1 Å into the amorphous Al₂O₃ from interface 2", "new_bonds_angstrom": {"Ga11–O264": 2.21, "Zn44–O104": 2.21, "O93–Al170": 1.87, "O97–Al160": 1.91, "O123–Al166": 1.85, "O134–Al171": 2.0, "O139–Al141": 1.84, "Al160–O222": 2.01, "Al162–O223": 2.05, "Al190–O211": 2.13}, "broken_bonds_angstrom": {"In28–O94": 2.87, "Zn44–O264": 2.54, "Zn48–O93": 3.01, "O89–Al143": 2.72, "O97–Al187": 2.82, "O123–Al162": 3.18, "O124–Al190": 2.36, "O134–Al179": 2.54, "O139–Al142": 2.75, "Al165–O222": 2.84, "Al176–O223": 2.95}, "atoms_with_a_hole": [{"atom": "Al166", "which": "2.2 Å from the defect's centre", "place": "2.2 Å into the amorphous Al₂O₃ from interface 2", "bonds_angstrom": {"O209": 1.723, "O139": 1.736, "O208": 1.824, "O123": 1.854}, "iao_charge": 1.37, "Al 2p shift, eV": {"HSE06": 0.92, "r²SCAN": 0.86, "PBEsol": 0.83}, "parts_of_PBEsol's_shift_eV": {"initial_state": 0.87, "final_state": -0.04}, "change_eV": {"HSE06": 1.62, "r²SCAN": 1.57, "PBEsol": 1.47}, "parts_of_PBEsol's_change_eV": {"initial_state": 1.51, "final_state": -0.04}}, {"atom": "Al160", "which": "3.2 Å from the defect's centre", "place": "1.8 Å into the amorphous Al₂O₃ from interface 2", "bonds_angstrom": {"O89": 1.805, "O194": 1.828, "O244": 1.862, "O97": 1.912, "O222": 2.01}, "iao_charge": 1.34, "Al 2p shift, eV": {"HSE06": 0.77, "r²SCAN": 0.75, "PBEsol": 0.7}, "parts_of_PBEsol's_shift_eV": {"initial_state": 0.83, "final_state": -0.13}, "change_eV": {"HSE06": 1.18, "r²SCAN": 1.17, "PBEsol": 1.08}, "parts_of_PBEsol's_change_eV": {"initial_state": 1.2, "final_state": -0.12}}, {"atom": "O123", "which": "2.6 Å from the defect's centre", "place": "3.0 Å into the amorphous Al₂O₃ from interface 2", "bonds_angstrom": {"Al175": 1.795, "Al142": 1.847, "Al166": 1.854}, "bond_angles_degrees": [97, 109, 127], "iao_charge": -0.89, "O 1s shift, eV": {"HSE06": 0.87, "r²SCAN": 0.84, "PBEsol": 0.77}, "parts_of_PBEsol's_shift_eV": {"initial_state": 0.91, "final_state": -0.14}, "change_eV": {"HSE06": 1.44, "r²SCAN": 1.41, "PBEsol": 1.33}, "parts_of_PBEsol's_change_eV": {"initial_state": 1.32, "final_state": 0.01}}], "near_atoms_angstrom": {"Al166": [-1.24, 1.79, -0.11], "O255": [-0.51, -1.62, -1.66], "O135": [0.37, 0.56, 2.39], "O208": [0.31, 2.48, 0.57], "O123": [-2.37, 0.58, -0.93], "Al181": [1.48, 1.59, 1.55], "O194": [2.67, 0.71, 0.59], "Al175": [-1.92, -0.64, -2.17], "O139": [-0.81, 2.32, -1.7], "O89": [1.96, -1.64, 1.64], "Al191": [-0.71, -2.96, -0.52], "Al160": [2.98, -1.06, 0.27], "O244": [2.33, -1.74, -1.34], "O209": [-2.23, 2.04, 1.28], "O118": [-0.76, -2.98, 1.24], "Al151": [0.01, 1.45, -3.02], "Ga5": [0.79, -1.2, 3.07]}, "PBEsol's initial-state changes of the near atoms' lines, with no hole, eV": {"Al166 2p": 1.51, "O255 1s": 0.76, "O135 1s": 0.52, "O208 1s": 0.49, "O123 1s": 1.32, "Al181 2p": 0.36, "O194 1s": 0.33, "Al175 2p": 0.66, "O139 1s": 0.01, "O89 1s": -0.1, "Al191 2p": 0.43, "Al160 2p": 1.2, "O244 1s": 0.07, "O209 1s": 0.28, "O118 1s": 0.21, "Al151 2p": 0.14, "Ga5 2p": 0.02}}, {"charge": "0", "net_spin_moment_mu_B": 0, "Fermi levels at which our DFT code's HSE06 has it lowest of the charges that stayed at the defect, in eV over the valence edge of amorphous In₃GaZn₂O₈ where that layer comes nearest, in a gap of 2.26 eV": "none", "place": "2.1 Å into the amorphous Al₂O₃ from interface 2", "new_bonds_angstrom": {"Al160–Al166": 2.77}, "atoms_with_a_hole": [{"atom": "Al166", "which": "1.5 Å from the defect's centre", "place": "2.0 Å into the amorphous Al₂O₃ from interface 2", "bonds_angstrom": {"O139": 1.76, "O209": 1.787, "O208": 1.861, "Al160": 2.771}, "iao_charge": 0.96, "Al 2p shift, eV": {"HSE06": -1.0, "r²SCAN": -1.04, "PBEsol": -0.86}, "parts_of_PBEsol's_shift_eV": {"initial_state": -0.15, "final_state": -0.71}, "change_eV": {"HSE06": -0.3, "r²SCAN": -0.34, "PBEsol": -0.21}, "parts_of_PBEsol's_change_eV": {"initial_state": 0.49, "final_state": -0.7}, "size_check_eV": 0.0}, {"atom": "Al160", "which": "1.5 Å from the defect's centre", "place": "2.0 Å into the amorphous Al₂O₃ from interface 2", "bonds_angstrom": {"O89": 1.808, "O194": 1.825, "O244": 1.84, "Al166": 2.771}, "iao_charge": 0.9, "Al 2p shift, eV": {"HSE06": -0.78, "r²SCAN": -0.83, "PBEsol": -0.66}, "parts_of_PBEsol's_shift_eV": {"initial_state": 0.06, "final_state": -0.72}, "change_eV": {"HSE06": -0.37, "r²SCAN": -0.41, "PBEsol": -0.28}, "parts_of_PBEsol's_change_eV": {"initial_state": 0.43, "final_state": -0.71}, "size_check_eV": 0.0}, {"atom": "O123", "which": "3.4 Å from the defect's centre", "place": "3.4 Å into the amorphous Al₂O₃ from interface 2", "bonds_angstrom": {"Al175": 1.759, "Al162": 1.868, "Al142": 1.9}, "bond_angles_degrees": [100, 109, 110], "iao_charge": -0.89, "O 1s shift, eV": {"HSE06": -0.61, "r²SCAN": -0.6, "PBEsol": -0.58}, "parts_of_PBEsol's_shift_eV": {"initial_state": -0.38, "final_state": -0.2}, "change_eV": {"HSE06": -0.03, "r²SCAN": -0.03, "PBEsol": -0.02}, "parts_of_PBEsol's_change_eV": {"initial_state": 0.02, "final_state": -0.04}, "size_check_eV": -0.01}], "near_atoms_angstrom": {"Al160": [1.34, -0.56, 0.12], "Al166": [-0.74, 1.27, 0.15], "O255": [-0.64, -1.77, -1.78], "O139": [-1.33, 1.7, -1.45], "O194": [2.51, 0.68, 0.76], "O89": [1.5, -1.77, 1.45], "O208": [0.38, 2.64, 0.73], "O135": [0.55, 0.74, 2.71], "O209": [-2.15, 1.47, 1.23], "O244": [2.14, -1.51, -1.23], "Al181": [1.55, 1.79, 1.75], "Al151": [-0.17, 1.36, -2.81], "Al191": [-0.87, -3.04, -0.56], "Al175": [-2.07, -0.92, -2.44], "O217": [0.93, -0.02, -3.24], "O123": [-3.13, -0.15, -1.27], "O236": [1.17, 2.39, -2.15]}, "PBEsol's initial-state changes of the near atoms' lines, with no hole, eV": {"Al160 2p": 0.43, "Al166 2p": 0.49, "O255 1s": 0.24, "O139 1s": 0.06, "O194 1s": -0.03, "O89 1s": -0.04, "O208 1s": -0.02, "O135 1s": 0.15, "O209 1s": 0.03, "O244 1s": -0.07, "Al181 2p": -0.03, "Al151 2p": 0.01, "Al191 2p": -0.02, "Al175 2p": 0.06, "O217 1s": 0.1, "O123 1s": 0.02, "O236 1s": 0.06}}], "agreement_of_the_functionals_on_the_changes": {"margin": 0.1, "all methods": {"on_each_atom's_sign": {"agree": 5, "disagree": 0, "too_close_to_tell": 1}, "on_each_pair's_order": {"agree": 14, "disagree": 0, "too_close_to_tell": 1}}, "r²SCAN against HSE06": {"on_each_atom's_sign": {"agree": 5, "disagree": 0, "too_close_to_tell": 1}, "on_each_pair's_order": {"agree": 14, "disagree": 0, "too_close_to_tell": 1}, "mean_difference": -0.0283, "mean_absolute_difference_as_percent_of_the_mean_size": 3.4, "mean_absolute_difference_in_changes_between_atoms_as_percent_of_their_mean_size": 2.1}, "PBEsol against HSE06": {"on_each_atom's_sign": {"agree": 5, "disagree": 0, "too_close_to_tell": 1}, "on_each_pair's_order": {"agree": 14, "disagree": 0, "too_close_to_tell": 1}, "mean_difference": -0.0283, "mean_absolute_difference_as_percent_of_the_mean_size": 11.1, "mean_absolute_difference_in_changes_between_atoms_as_percent_of_their_mean_size": 11.7}}, "median minutes for one hole on 32 CPUs, with each functional starting from the last one's orbitals": {"PBEsol": 5.5, "r²SCAN": 5.5, "HSE06": 56.2}, "run_times": ["single points of the ground state in VASP, in PBEsol, then r²SCAN, then HSE06, 3 runs (269 to 270 atoms): 3,638 to 5,703 s each on 32 vCPUs (AMD EPYC, Intel Xeon).", "single points with a core hole in VASP, in PBEsol, then r²SCAN, then HSE06, 18 runs (269 to 270 atoms): 2,311 to 4,992 s each on 32 vCPUs (AMD EPYC, Intel Xeon)."]}